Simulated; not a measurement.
{"formula": "K3VO3Se", "space_group": "R3c", "property": "refractive index and optical absorption", "method": {"name": "r²SCAN by independent particles, moved to HSE06's gap, without excitons, local fields, phonons or spin–orbit coupling", "program": "dft", "known_error": "In our tests on 54 crystals with direct gaps over 1.2 eV, it missed the refractive index measured below the gap by 3% on average, while Abbe numbers were about a quarter too high, and absorption near the edge was often only half the measured."}, "notes": ["The onsets share the error of HSE06's gap. In our tests on 35 oxides of early transition metals to which it gave over 4 eV, HSE06's gap was always wider than the measured one, mostly an edge of absorption, by 1.0 eV on average.", "The remaining notes are on the crystal's structure and ground state.", "In a chromate or an alkali metal's vanadate, the gap in r²SCAN can be too wide, as four were by 15 to 23% in our tests."], "caution": "Some of these results are doubtful; see the notes after them.", "structure": {"cell": {"a": 9.579, "c": 13.459}, "sites": [["K", "18b", 0.0031, 0.3169, 0], ["V", "6a", 0, 0, 0.2873], ["O", "18b", 0.0059, 0.1708, 0.8252], ["Se", "6a", 0, 0, 0.1096]], "relaxed_in": "r²SCAN", "starting_structure": "a calculated one, made by putting other elements into a structure from the Materials Project or the Crystallography Open Database and relaxing it with the learned potential PET-OMat"}, "values": {"refractive_index_at_long_wavelengths": 1.82, "electronic_permittivity": 3.29, "refractive_index_at_589_nm": 1.87, "refractive_index_at_589_nm_by_polarisation": {"across c": 1.83, "along c": 1.95}, "birefringence_at_long_wavelengths": 0.08, "birefringence_at_589_nm": 0.119, "abbe_number": 19, "onset_of_direct_absorption_at_1_per_μm_eV": 4.26, "onset_above_band_gap_eV": 0.0, "onset_of_direct_absorption_at_10_per_μm_eV": 4.3, "direct_absorption_at_589_nm_per_μm": 0, "efficiency_of_an_ideal_solar_cell_0.5_μm_thick_by_direct_absorption_percent": 0.0}, "ground_state": {"method": "r²SCAN", "program": "dft", "energy_above_hull_meV_per_atom": 0, "magnetic_order": "none"}, "notes_on_the_results": {"notes": ["Every transition is moved up by 0.91 eV, which makes the least direct gap 4.26 eV, as in HSE06. That is also its band gap, to within 0.02 eV.", "The transition across r²SCAN's least direct gap, at Γ, is weak: its Kane energy 2|p|²/m is 0.27 eV, as a mean over polarisations (0.01 across c and 0.80 along c). Several states lie at each end, and the Kane energy is summed over those at one end. The first transition at that point whose mean Kane energy is 1 eV or more lies 1.20 eV higher. But absorption is strong just above that gap, so the transition across the least direct gap doesn't describe the edge.", "The polarisations' onsets lie close together: their spread, from where one reaches 1 per μm to where all do, is 0.03 eV.", "Up to 11 eV, the mean ε₂, smoothed by 0.1 eV, has 7 peaks, of which the lowest in energy and the most prominent are 5.2 at 4.5 eV, 8.6 at 6.1 eV, 4.5 at 7.2 eV and 4.1 at 8.9 eV.", "Spin–orbit coupling, which is left out, narrows the band gap by 0.09 eV, and may move the onsets by as much."]}, "run_times": {"this_property": ["HSE06 single point with band energies (16 atoms, 3×3×3 k-mesh, bands at 4 k-points): 71 s on 16 vCPUs (Intel Xeon).", "r²SCAN single point with independent-particle optics (16 atoms, 54 k-points, 151 bands, k·p interpolation between the k-points): 95 s on 4 vCPUs (Intel Xeon).", "r²SCAN single point with independent-particle optics (16 atoms, 54 k-points, 1 k-point for the optics, 41 empty bands): 40 s on 4 vCPUs (Intel Xeon).", "Together these used 28 vCPU-minutes."]}}